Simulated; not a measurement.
{"formula": "Bi3InO7", "space_group": "C222_1", "property": "infrared spectrum", "method": {"name": "r²SCAN, from the harmonic vibrations at Γ and the Born charges", "program": "dft", "known_error": "In our tests of r²SCAN on 200 measured infrared and Raman lines of 41 crystals, half of the frequencies were within 1.6% and nine in ten within 7%, soft ones worst, but no intensity was compared with a measurement."}, "notes": ["By symmetry, the optical modes are 14A, seen in Raman spectra alone; and 18B1 + 15B2 + 16B3, seen in both Raman and infrared spectra.", "Only a few kinds of bond are examined in naming a mode's motion, so it may also stretch others.", "The lines are at their harmonic, transverse frequencies, and a negative one is imaginary. Stability away from Γ wasn't calculated. Intensities are areas, averaged over directions and for a mole of the formula as it's written. A relative one has the largest as 100, and is null where symmetry forbids the line. Brackets give the direction of the field that is absorbed. Only the main shares of the kinetic energy are given.", "The values leave out spin–orbit coupling.", "The remaining notes are on the crystal's structure and ground state.", "The gap of an oxide of Zn, Cd, In or tetravalent Sn in r²SCAN is often half the real one."], "caution": "Some of these results are doubtful; see the notes after them.", "values": {"infrared_active_lines": 49, "strongest_line_cm-1": null}, "structure": {"cell": {"a": 7.806, "b": 10.663, "c": 7.648}, "sites": [["Bi", "4a", 0.0421, 0, 0], ["Bi", "8c", 0.231, 0.2653, 0.765], ["In", "4a", 0.5083, 0, 0], ["O", "4b", 0, 0.1488, 0.25], ["O", "4b", 0, 0.5913, 0.25], ["O", "4b", 0, 0.8502, 0.25], ["O", "8c", 0.1988, 0.357, 0.04], ["O", "8c", 0.2182, 0.3849, 0.4471]], "relaxed_in": "r²SCAN", "starting_structure": "a calculated one from the Alexandria database"}, "ground_state": {"method": "r²SCAN", "program": "dft", "energy_above_hull_meV_per_atom": 87, "magnetic_order": "none"}, "notes_on_the_results": {"notes": ["In r²SCAN, a Born charge on O is over +5 e in one direction, as in very few of our runs. So the electrons may be near an instability, and these values far off.", "In r²SCAN the gap is only 0.22 eV, under the 0.3 eV that we ask of an infrared spectrum. So the spectrum's numbers are only as calculated, and the instability is unsure too. None but the number of lines counts as a value.", "The mode at 482i cm⁻¹ would give the strongest line if its frequency were real.", "The Born charges, as means over directions and each element's atoms, are 5.12 for Bi, 2.86 for In and −2.60 for O. A line's dipole needn't follow from the mean Born charges, since their principal values run from 3.05 to 7.17 for Bi, from 1.69 to 4.21 for In and from −13.67 to 14.43 for O.", "An imaginary frequency means that in r²SCAN the crystal would distort along that vibration. Moving the atoms along the vibration at 482i cm⁻¹ would lower the space group to C2.", "The remaining notes are on the crystal's structure and ground state.", "The crystal lies 87 meV per atom above another structure of this formula, one from our own calculations in space group Ima2."]}, "run_times": {"this_property": ["r²SCAN DFPT Γ-point phonons, permittivity and Born charges with their ground state (22 atoms, 128 k-points, 686-point k-mesh for the density and further k-points of its own for the field's response): 14 min on 16 vCPUs (Intel Xeon)."]}}